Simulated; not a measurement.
{"formula": "Lu2Co7", "space_group": "R-3m", "property": "relaxed structure and formation energy", "method": {"name": "r²SCAN", "program": "dft", "known_error": "On magnetic metals in our tests, it missed measured formation enthalpies by 0.08 eV per atom and volumes by 2% on average. Its competing phases and elements may have used any of our builds. Put on one zero, their energies agreed within 0.13 meV per atom in nine of ten, but about one magnetic run in fifty ended in another state."}, "notes": ["A learned potential took the relaxation's first steps, and DFT finished it. No distortion of lower symmetry was looked for, except any that an order of spins or orbitals brings, so the crystal may be unstable against one.", "The hull is built from a list of measured and predicted phases of these elements, in the same method. Most of those were relaxed by a learned potential and then loosely by DFT, which in a few left the potential's cell as it was.", "In our tests the cohesive energies of 22 transition metals missed by 0.4 eV per atom on average, and a compound carries its elements' errors in proportion.", "The states at the Fermi level are averaged over about 0.1 eV.", "A label such as Lu1 counts that element's sites, in the structure's order.", "The formation energy is relative to hcp Lu (ferromagnetic in r²SCAN, unlike the real metal; the moments lower that metal by about 25 meV per Lu atom) and ferromagnetic fcc Co (lower in r²SCAN than its usual form).", "r²SCAN puts the magnetic metals Cr, Fe and Co too low in energy beside many of their compounds, so one that has been made can seem unstable, most of all where that element is among its competing phases. In our tests, the formation energies of CoSb, Co₂P, Zr₂Co, HfCo₂, FeGe, FeSi and Cr₃Si lay about 0.1 to 0.2 eV per atom above measured ones, but those of Pt's alloys with Cr or Fe (CrPt₃, FePt, FePt₃ and Fe₃Pt) lay about as far below.", "r²SCAN can give a metal moments that are too large, or that the real one lacks, and can choose the wrong order."], "caution": "Some of these results are doubtful; see the notes after them.", "structure": {"cell": {"a": 4.958, "c": 35.219}, "sites": [["Lu", "6c", 0, 0, 0.3508], ["Lu", "6c", 0, 0, 0.4478], ["Co", "3a", 0, 0, 0], ["Co", "6c", 0, 0, 0.1119], ["Co", "6c", 0, 0, 0.2221], ["Co", "9d", 0.5, 0, 0.5], ["Co", "18h", 0.1669, 0.8331, 0.7234]], "relaxed_in": "r²SCAN", "before_relaxation": {"source": "a calculated one from the Materials Project", "space_group": "R-3m", "cell": {"a": 4.904, "c": 35.887}, "sites": [["Lu", "6c", 0, 0, 0.3519], ["Lu", "6c", 0, 0, 0.4481], ["Co", "3a", 0, 0, 0], ["Co", "6c", 0, 0, 0.1111], ["Co", "6c", 0, 0, 0.2219], ["Co", "9d", 0.5, 0, 0.5], ["Co", "18h", 0.1658, 0.8342, 0.723]]}}, "values": {"formation_energy_eV_per_atom": -0.147, "energy_above_hull_meV_per_atom": 14, "cohesive_energy_eV_per_atom": 4.79, "band_gap_eV": 0.0, "states_at_fermi_level_per_eV_per_atom": 0.77, "unenhanced_sommerfeld_coefficient_mJ_per_K2_per_mol_of_atoms": 1.82, "density_g_per_cm3": 10.13, "volume_Å3_per_atom": 13.89, "magnetic_order": "ferromagnetic", "kind_of_order_is_decided_in_this_method": true, "net_moment_μB_per_formula_unit": 10.56, "dimensions_of_bonding": 3, "is_polar": false, "nearest_neighbours_Å": {"Co–Co": 2.39, "Lu–Co": 2.84}, "neighbours": {"Lu1": "12 Co (6 at 2.84, 3 at 2.93 and 3 at 2.98 Å) and 4 Lu (3 at 3.12 and 1 at 3.42 Å)", "Lu2": "18 Co at 2.86 to 3.21 Å and 2 Lu at 3.42 and 3.67 Å", "Co1": "6 Co at 2.46 Å and 6 Lu at 2.93 Å [icosahedron]", "Co2 and Co3": "9 Co (6 at 2.39 to 2.42 and 3 at 2.86 Å) and 3 Lu at 2.86 to 2.87 Å", "Co4": "8 Co (2 at 2.40, 2 at 2.42 and 4 at 2.48 Å) and 4 Lu at 3.09 Å [icosahedron]", "Co5": "7 Co at 2.39 to 2.48 Å and 5 Lu (2 at 2.84, 1 at 2.98 and 2 at 3.21 Å) [icosahedron]"}, "lowest_mixture_of_other_formulas": [{"formula": "Lu6Co23", "space_group": "Fm-3m", "share_of_atoms": 0.879, "formation_energy_eV_per_atom": -0.156, "structure_is_by_analogy": true}, {"formula": "LuCo2", "space_group": "Fd-3m", "share_of_atoms": 0.121, "formation_energy_eV_per_atom": -0.2, "structure_is_from": "the Materials Project"}], "energy_above_that_mixture_meV_per_atom": 14}, "notes_on_the_results": {"notes": ["Another structure of this formula, one built by analogy with a form of Sm₂Co₇, in space group P6_3/mmc, lies 6 meV per atom above the crystal.", "The relaxed crystal is itself among the listed phases, one from the Materials Project, and the Materials Project or the COD lists a sample in its space group.", "In its magnetic order, a distortion strains the crystal by up to 2.2% and shifts atoms by up to 0.07 Å, which is averaged out in the structure that is given.", "The search for the ground state has two passes, and its times and messages cover both. That descent is used where it ends clearly lower. The competing phases had no such descent, so a magnetic one may have a lower state too, which would raise the crystal against it.", "The filling of the orbitals can lower the symmetry, and so split sites and k-points that would be equivalent. The space group, polarity and names of k-points here are those of the structure with any slight distortion averaged out. To within 0.01 Å, the relaxed atoms themselves have the space group C2/m."]}, "run_times": {"relaxation_and_ground_state": ["r²SCAN single point, 12 runs (18 atoms, spin-polarised): from 52 s (49 k-points) to 15 min (192 k-points, light settings) on 4 vCPUs, summing to 83 min.", "r²SCAN single point (18 atoms, 242 k-points, spin-polarised, light settings): 4.2 min on 16 vCPUs (AMD EPYC).", "r²SCAN single point (18 atoms, 192 k-points, spin-polarised, light settings): 13 min on 32 vCPUs (Intel Xeon).", "r²SCAN relaxation, 2 runs (18 atoms, 200 k-points, spin-polarised, 9 steps): 19 to 21 min each on 4 vCPUs (Intel Xeon).", "r²SCAN relaxation (18 atoms, 169 k-points, spin-polarised, 8 steps): 5.8 min on 16 vCPUs (Intel Xeon).", "r²SCAN single point, 13 runs: from 14 s (18 atoms, 49 k-points, spin-polarised) to 7.7 min (18 atoms, 242 k-points, spin-polarised, light settings) on 4 vCPUs, summing to 25 min.", "r²SCAN relaxation, 3 runs (18 atoms, 200 k-points, spin-polarised, 7 steps): 2.8 to 4.2 min each on 4 vCPUs (Intel Xeon), summing to 10 min.", "r²SCAN search for the lowest filling of the orbitals, 5 runs (18 atoms, spin-polarised): from 1.7 min to 11 min (both of those: 192 k-points, light settings) on 4 vCPUs (Intel Xeon), summing to 19 min.", "r²SCAN relaxation, 8 runs (18 atoms, spin-polarised): from 1.9 min (160 k-points, 2 steps) to 7.0 min (200 k-points, 8 steps) on 4 vCPUs (Intel Xeon), summing to 28 min.", "r²SCAN relaxation, 4 runs (18 atoms, 351 k-points, spin-polarised, 6 steps): 3.2 to 5.4 min each on 16 vCPUs (Intel Xeon), summing to 17 min.", "r²SCAN single point, 43 runs (18 atoms, 192 k-points, light settings): from 42 s to 5.9 min (spin-polarised) on 4 vCPUs (Intel Xeon), summing to 2.5 h.", "r²SCAN single point (36 atoms, 96 k-points, spin-polarised, light settings): 3.1 min on 16 vCPUs (Intel Xeon).", "r²SCAN single point, with its SCF unconverged (18 atoms, 192 k-points, spin-polarised, light settings): 30 min on 4 vCPUs (Intel Xeon).", "r²SCAN single point with band energies, 2 runs (18 atoms, 351 k-points, spin-polarised): 2.3 min (bands at 143 k-points) and 4.7 min (bands at 144 k-points) on 16 vCPUs (Intel Xeon).", "Together these used 43 vCPU-hours."]}}